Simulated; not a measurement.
{"formula": "NaTl3Zn2F8", "space_group": "P-3m1", "property": "Bader charges", "method": {"name": "r²SCAN, with Bader's analysis of the density", "program": "our DFT code", "known_error": "In our tests on over 100 crystals, our DFT code's and VASP's mean charges of an element differed by 0.01 e in the median, and by about 0.3 e at most, in perchlorates, where our DFT code's match a calculation with all the electrons."}, "notes": ["A Bader charge is not an oxidation state: in a salt it's usually smaller, and in an alloy it also counts how the atoms share the space.", "Our own script averages the atoms' charges, and gives any maximum of the density on a bond between two like atoms of a non-metal or metalloid to those atoms.", "The values leave out spin–orbit coupling.", "The remaining notes are on the crystal's structure and ground state.", "Without spin–orbit coupling, the gap in r²SCAN of a halide of Tl or Pb is typically about 10% too narrow.", "With spin–orbit coupling a gap in r²SCAN is usually too narrow, so it needn't be nearer the real one than the gap without."], "values": {"mean_charges_e": {"Na": 0.9, "Tl": 0.88, "Zn": 1.43, "F": -0.8}, "mean_basin_volumes_Å3": {"Na": 7.8, "Tl": 28.2, "Zn": 10.8, "F": 15.6}}, "structure": {"cell": {"a": 5.981, "c": 7.711}, "sites": [["Na", "1a", 0, 0, 0], ["Tl", "1b", 0, 0, 0.5], ["Tl", "2d", "1/3", "2/3", 0.1444], ["Zn", "2d", "1/3", "2/3", 0.7063], ["F", "2d", "1/3", "2/3", 0.4639], ["F", "6i", 0.1652, 0.8348, 0.8062]], "relaxed_in": "r²SCAN", "starting_structure": "a calculated one from the Alexandria database"}, "ground_state": {"method": "r²SCAN", "program": "our DFT code", "energy_above_hull_meV_per_atom": 62, "magnetic_order": "none"}, "run_times": {"this_property": ["Our DFT code, r²SCAN single point with Bader charges (14 atoms, 240 k-points): 23 s on 4 vCPUs (Intel Xeon)."]}}